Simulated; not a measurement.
{"property": "binding energies and charge levels of a defect pair", "host": "In₀.₅Ga₀.₅As, with In and Ga in alternate (001) planes (the real alloy is mostly random)", "formula": "InGaAs2", "space_group": "P-4m2", "defect": "Sn on a site of In next to a vacancy of As", "symbol": "Sn_In–v_As", "method": "The defects' values and the gaps are calculated by DFT, and not measured. The main ones are the hybrid HSE06's, with r²SCAN's beside them where those were obtained. The program is the DFT code, a plane-wave PAW code, at 420 eV, with one mean-value k-point in each supercell. In every functional the cell is held at r²SCAN's lattice, and the host's sites and the distances between them are r²SCAN's. At each charge r²SCAN relaxed many starts in the small cell (sites, bonds made or broken, spins and random moves), and the best of those in the main cell. HSE06 then relaxed the best few at the charges that might be stable, with further starts where a carrier might settle on one atom. In the main cell the lowest states' energies add r²SCAN's change from that k-point to a 2×2×2 mesh. Charged cells have Kumagai and Oba's correction (Phys. Rev. B 89, 195205), by our own code, with the static permittivity. Band edges are the perfect crystal's in the same functional, a hybrid's from a coarse mesh plus r²SCAN's change to a fine one, and they aren't shifted to the measured gap. As a check of the size, r²SCAN's lowest structures were relaxed again in the large cell. There is no spin–orbit coupling, dispersion term or vibrational energy. Each run's spin is collinear and fixed. Open shells with no net spin were tried only on dangling bonds in a covalent crystal, or where some moments had turned over by themselves. Holes on separate anions were mostly tried only with parallel spins, so their net spin is undecided.", "known_error": "Against 60 measured levels of pairs, most of them in Si and none a deep one in an oxide, this method's HSE06 missed by 0.09 eV on average and by at most 0.42, so close levels or spins may be in the wrong order, and 14 of the 60 came out metastable or at or beyond a band's edge. Against 18 measured binding energies HSE06 missed by 0.21 eV on average and by at most 0.74, nearly always binding too strongly. Other functionals' values weren't checked against measurements. Levels in wide-gap oxides and nitrides are probably less sure, since they move with the share of exact exchange. The large cell moved about 95% of r²SCAN's levels and bindings by 0.09 eV or less, though it tends to move a layered host's further. Searching 61 defects again, with three times the random moves, found a lower state in HSE06 for 5 of them, by 0.2 to 0.5 eV, and at 7 of 183 stable charges.", "definitions": "The two parts are nearest neighbours of their kinds of site, and an interstitial lies beside its partner or on an atom beside it. A binding energy is the separate parts' energy less the pair's, so it's positive where they attract. At a fixed charge the parts share it in the cheapest way that their counted states allow, which may leave a hole (h⁺) or an electron (e⁻) to the crystal. At a given Fermi level each has its own stable charge, and electrons come and go at that level. A neutral defect is the lowest of its neutral state and its charged ones with their carriers given to the crystal, at the band's edge or self-trapped. Each charge has the lowest sites, shape and spin that were found for it, so a level may join states on unlike sites. Levels are thermodynamic. Stable charges, structures and unlabelled values are HSE06's. A level at or just beyond an edge is of a localised state, and may lie inside the real gap, above all where HSE06's is too narrow. Another functional's values are for the same charges, from its own valence band, and may lie outside its own gap. They're left out where no such state was obtained in it, or its lowest isn't counted. A state isn't counted if a carrier has over 30% of its weight spread on the far half of the atoms, so shallow, hydrogen-like levels are missing, and such a donor or acceptor shows as charged across the gap. Nor is one in which the host breaks down at an extreme charge, by joining its anions with more holes than the parts bring or by further atoms leaving their sites, though most that have a milder charge's shape do count, as do most pairs with v_O at +2. Such states weren't searched in full. A state's energy is its cell's less the perfect cell's, with its electrons exchanged at the valence band's top and no reservoir for its atoms. Its nearest atoms are in Å from its middle. An atom's moment is the spin in its share of the cell, which can be a neighbour's dangling bond's. A small v is a vacancy.", "notes_with_values_in_HSE06_unless_they_name_another_method": [], "band_gap_eV": {"HSE06": 0.63, "r2SCAN": 0.29}, "binding_energies": {"at_fixed_charge": [{"reaction": "Sn_In(+1) + v_As(+1) → Sn_In–v_As(+2)", "binding_eV": {"HSE06": -0.04, "r2SCAN": -0.03, "r2SCAN_in_the_large_cell": -0.03}}, {"reaction": "Sn_In(+1) + v_As(+1) + 2 e⁻ → Sn_In–v_As(0)", "binding_eV": {"HSE06": 0.11}}], "by_fermi_level_in_HSE06": [{"fermi_level": "the valence band's top", "reaction": "Sn_In(+1) + v_As(+1) → Sn_In–v_As(+2)", "binding_eV": {"HSE06": -0.04}}, {"fermi_level": "mid-gap", "reaction": "Sn_In(+1) + v_As(+1) → Sn_In–v_As(+2)", "binding_eV": {"HSE06": -0.04}}, {"fermi_level": "the conduction band's bottom", "reaction": "Sn_In(+1) + v_As(+1) + 2 e⁻ → Sn_In–v_As(0)", "binding_eV": {"HSE06": 0.11}}], "between_neutral_defects_in_HSE06": {"binding_eV": {"HSE06": 0.11}, "with_their_carriers_in_the_crystal": ["Sn_In(+1)", "v_As(+1)"]}}, "stable_charges_in_HSE06": [2, 0], "charge_transition_levels": [{"transition": "(+2/0)", "above_valence_band_eV": {"HSE06": 0.55, "r2SCAN": 0.32, "r2SCAN_in_the_large_cell": 0.31}, "below_conduction_band_in_HSE06_eV": 0.08}], "levels_of_metastable_charges_between": [{"transition": "(+1/0)", "above_valence_band_eV": {"HSE06": 0.39, "r2SCAN": 0.18}, "below_conduction_band_in_HSE06_eV": 0.23}], "parts_alone": {"Sn_In": {"stable_charges_in_HSE06": [1], "charge_transition_levels": []}, "v_As": {"stable_charges_in_HSE06": [1], "charge_transition_levels": []}}, "states": [{"method": "HSE06, with r²SCAN's change to the finer mesh in its energy", "charge": 2, "stable_for_fermi_levels_eV": [0.0, 0.55], "net_spin_μB": 0, "structure": "One Sn lies 0.55 Å from a 4-fold site of In, with 3 As at 2.66 to 2.75 Å and 1 In at 3.42 Å. A 4-fold site of As is empty, 2.14 Å from the Sn.", "energy_eV": {"HSE06": 4432.614}, "of_which_Kumagai_Oba_correction_eV": 0.212, "nearest_atoms": ["Sn 0.77 0.00 0.75", "In -2.64 0.00 0.94", "As 1.29 2.02 2.41", "As 1.29 -2.02 2.41", "As 3.13 0.00 -0.65", "Ga -0.77 2.56 -2.40", "Ga -0.77 -2.58 -2.41"]}, {"method": "HSE06, with r²SCAN's change to the finer mesh in its energy", "charge": 1, "stable_for_fermi_levels_eV": null, "net_spin_μB": 1, "structure": "One Sn lies 0.47 Å from a 4-fold site of In, with 3 As at 2.68 to 2.74 Å and 1 In at 3.31 Å. A 4-fold site of As is empty, 2.18 Å from the Sn. Its largest moments, in μB, are 0.26 on In and 0.10 on Sn.", "energy_eV": {"HSE06": 4433.32}, "of_which_Kumagai_Oba_correction_eV": 0.029}, {"method": "HSE06, with r²SCAN's change to the finer mesh in its energy", "charge": 0, "stable_for_fermi_levels_eV": [0.55, 0.63], "net_spin_μB": 0, "structure": "One Sn lies 0.41 Å from a 4-fold site of In, with 3 As at 2.65 to 2.72 Å and 1 In at 3.26 Å. A 4-fold site of As is empty, 2.27 Å from the Sn. Of the host's other atoms, these have drawn together: In–Ga from 4.17 to 2.90 Å.", "energy_eV": {"HSE06": 4433.714}, "of_which_Kumagai_Oba_correction_eV": 0, "nearest_atoms": ["Sn 0.05 -0.84 -0.76", "In -0.43 2.34 -0.29", "Ga -2.02 1.17 1.83", "As 2.02 -1.30 -2.48", "As -2.05 -1.25 -2.40", "As -0.03 -3.17 0.65", "Ga 2.50 0.84 2.40"], "next_state_found": {"method": "HSE06, with r²SCAN's change to the finer mesh in its energy", "higher_by_eV": {"HSE06": 0.3}, "net_spin_μB": 0, "structure": "One Sn lies between the sites, with 3 As at 2.72 to 3.11 Å, 1 Ga at 2.85 Å and 1 In at 3.04 Å. A 4-fold site of In is empty, 1.14 Å from the Sn. A 4-fold site of As is empty, 1.60 Å from the Sn. The two empty sites are 2.62 Å apart."}}, {"method": "HSE06, with r²SCAN's change to the finer mesh in its energy", "charge": -1, "stable_for_fermi_levels_eV": null, "net_spin_μB": 1, "structure": "One In lies between the sites, with 3 As at 2.79 to 3.04 Å, 2 Ga at 2.82 to 3.29 Å and 1 Sn at 3.10 Å. One Sn lies 0.37 Å from a 4-fold site of In, with 3 As at 2.64 to 2.72 Å and 1 In at 3.10 Å. A 4-fold site of In is empty, 1.15 Å from the In and 3.79 Å from the Sn. A 4-fold site of As is empty, 1.52 Å from the In and 2.33 Å from the Sn. The two empty sites are 2.62 Å apart. Those two atoms are 3.10 Å apart. Its largest moments, in μB, are 0.32 on Ga.", "energy_eV": {"HSE06": 4434.738}, "of_which_Kumagai_Oba_correction_eV": 0.13}, {"method": "HSE06, with r²SCAN's change to the finer mesh in its energy", "charge": -2, "stable_for_fermi_levels_eV": null, "net_spin_μB": 0, "structure": "One In lies between the sites, with 2 Ga at 2.70 Å, 3 As at 2.87 to 3.35 Å and 1 Sn at 2.98 Å. One Sn lies 0.34 Å from a 4-fold site of In, with 3 As at 2.65 to 2.71 Å and 1 In at 2.98 Å. A 4-fold site of As is empty, 1.02 Å from the In and 2.36 Å from the Sn. A 4-fold site of In is empty, 1.68 Å from the In and 3.81 Å from the Sn. The two empty sites are 2.62 Å apart. Those two atoms are 2.98 Å apart.", "energy_eV": {"HSE06": 4435.481}, "of_which_Kumagai_Oba_correction_eV": 0.414}], "search": {"charges_tried": [-2, -1, 0, 1, 2, 3, 4, 5, 6], "r2SCAN_relaxations_in_the_small_cell": 464, "r2SCAN_relaxations_in_the_main_cell": 85, "HSE06_relaxations": 21}, "host_crystal": {"lattice": "relaxed in r²SCAN", "primitive_cell_Å": ["4.1527 0.0000 0.0000", "0.0000 4.1527 0.0000", "0.0000 0.0000 5.9236"], "atoms_Å": ["In 0.0000 0.0000 0.0000", "Ga 2.0764 2.0764 2.9618", "As 0.0000 2.0764 1.5987", "As 2.0764 0.0000 4.3249"], "static_permittivity_in_r2SCAN_xx_yy_zz": [13.7, 13.7, 13.3], "supercells": {"small": {"atoms": 64, "nearest_image_Å": 11.7}, "main": {"atoms": 216, "nearest_image_Å": 17.6, "matrix": [[3, -3, 0], [3, 3, 0], [0, 0, 3]], "k_point": [0.23, -0.23, -0.25]}, "large": {"atoms": 408, "nearest_image_Å": 24.2}}}, "run_times": ["search of many r²SCAN relaxations, four at a time, in the small cell, 14 runs (63 to 64 atoms): 1,181 to 3,716 s each on 16 vCPUs (AMD EPYC, Intel Xeon).", "r²SCAN relaxation, in the main cell, 86 runs: 7 to 25 s each on one H100.", "HSE06 band edges, in the primitive cell (4 atoms): 13 s on 32 vCPUs (AMD EPYC).", "r²SCAN band edges, in the primitive cell, 2 runs (4 atoms): 5 to 14 s each on 32 vCPUs (AMD EPYC).", "HSE06 relaxation, in the main cell, 22 runs: 19 to 88 s each on one H100.", "r²SCAN single point, in the main cell on 2×2×2 k-points, 25 runs: 11 to 23 s each on one H100.", "r²SCAN single point, in the main cell, 10 runs: 5 to 9 s each on one H100.", "r²SCAN relaxation, in the large cell, 3 runs: 15 to 21 s each on one H100."]}